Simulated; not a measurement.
{"formula": "SrCuScSe3", "space_group": "Cmcm", "property": "orbital make-up of the electronic states", "method": {"name": "r²SCAN, with Löwdin's projections of the states", "program": "our DFT code", "known_error": "In our tests on 61 crystals, our DFT code and VASP agreed within 0.05 eV on a centre and 1 point on a share nine times in ten, but another choice of orbitals often changes a share by 10 to 60% of itself, and typically moves a centre by 0.1 eV, or by 0.3 for an early metal's d and 0.7 for a metal's p."}, "notes": ["Our DFT code projects the states on free atoms' orbitals, made orthogonal by Löwdin's method, and our own script averages over energy, so counts and shares are approximate.", "A shell's centre is the mean energy of the middle 80% of its filled states, over all its element's atoms, and its marks are the means around their 10% and 90% points. Its count includes its share of the bonds, so a formally empty shell has one too.", "Energies are from the valence-band top, and states are counted down to −12 eV, or −17 for Sc 3d and Se 4p. A shell may have gaps between its marks, so its centre is a mean and needn't be a level. Weight in a distant band can pull a mark far out, and the centre too.", "The shares of the highest filled and the lowest empty state are means over any states that are degenerate with them. Those within 0.3 eV can differ, since a flatter band nearby can outweigh that state.", "The rest of the states lies in shells that aren't named, such as most elements' outer s, or in no orbital, as between the atoms. Most metals' empty p shells aren't projected on, so their neighbours' counts and shares take in part of that weight.", "The empty d shell of Sr is projected on for the shares, and not for the counts.", "The d shells of Sr and Sc are wide enough to take in part of the neighbours' states, so their weight in the filled states can be too high.", "These states are calculated without spin–orbit coupling, which would split Se 4p.", "The remaining notes are on the crystal's structure and ground state.", "r²SCAN puts Cu's and Ag's filled d levels too high, so such a compound's gap is typically 0.6 to 1.1 eV too narrow, and can close."], "values": {"filled_shells": {"Cu 3d": {"electrons_per_atom": 9.7, "centre_eV": -2.2, "lower_mark_eV": -3.7, "upper_mark_eV": -0.9}, "Sc 3d": {"electrons_per_atom": 1.7, "centre_eV": null, "lower_mark_eV": null, "upper_mark_eV": -1.1}, "Se 4p": {"electrons_per_atom": 5.0, "centre_eV": -3.09, "lower_mark_eV": -4.8, "upper_mark_eV": -1.0}}, "shares_within_0.3_eV_of_the_valence_band_top_percent": {"Se 4p": 62, "Cu 3d": 32, "Sc 3d": 2, "Sr 4d": 2, "the rest": 2}, "shares_within_0.3_eV_of_the_conduction_band_bottom_percent": {"Sc 3d": 69, "Sr 4d": 16, "Se 4p": 6, "Cu 3d": 3, "the rest": 6}, "shares_of_the_highest_filled_state_percent": {"Se 4p": 68, "Cu 3d": 31, "Sr 4d": 1, "the rest": 1}, "shares_of_the_lowest_empty_state_percent": {"Sc 3d": 64, "Sr 4d": 20, "Cu 3d": 5, "Se 4p": 4, "the rest": 7}}, "structure": {"cell": {"a": 3.987, "b": 13.438, "c": 10.186}, "sites": [["Sr", "4c", 0, 0.2484, 0.25], ["Cu", "4c", 0, 0.5296, 0.25], ["Sc", "4a", 0, 0, 0], ["Se", "4c", 0, 0.9249, 0.25], ["Se", "8f", 0, 0.366, 0.5573]], "relaxed_in": "r²SCAN", "starting_structure": "a calculated one, made by putting other elements into a structure from the Materials Project or the Crystallography Open Database and relaxing it with the learned potential PET-OMat"}, "ground_state": {"method": "r²SCAN", "program": "our DFT code", "energy_above_hull_meV_per_atom": 0, "magnetic_order": "none"}, "notes_on_the_results": {"notes": ["Part of Sc 3d lies far down, among the s bands, which pull its lower mark down to −8.6 eV, and can pull its centre too, which comes out at −2.97 eV, so neither is given as a value."]}, "run_times": {"this_property": ["Our DFT code, r²SCAN single point with density of states, 2 runs (12 atoms, 192 k-points, 1,350-point k-mesh for the density of states): 39 to 45 s each on 16 vCPUs (AMD EPYC).", "Of these, the runs added for the analysis of the shells (methods run: r²SCAN) used 10 vCPU-minutes.", "Of these, the runs added for the analysis of the band edges (methods run: r²SCAN) used 12 vCPU-minutes.", "A calculation may also rest on runs that weren't added for it."]}}